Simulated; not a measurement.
{"formula": "GeV2S4", "space_group": "C2/m", "property": "electric field gradients and quadrupole couplings", "method": {"name": "r²SCAN", "program": "dft", "known_error": "In our tests on 74 crystals, none a known magnet or with a U, 83 quadrupole couplings lay typically 10% from the measured ones, but small ones can be far off, and in four salts with nearly degenerate d orbitals Fe's Mössbauer splittings were mostly 1.6 to 3 times too large."}, "notes": ["The gradients are for atoms at rest. Vzz is the tensor's principal value of largest size. A coupling is the size of eQVzz/h, for the isotope's tabulated quadrupole moment Q (Stone, IAEA, INDC(NDS)-0833, 2021). A site's number counts its element's sites in the structure's order.", "The gradients are those of the magnetic state, whose order, uneven filling of the orbitals or slight distortion can give a site a gradient or an asymmetry that the structure's symmetry forbids. Where it makes a site's atoms differ, the largest is given. An NQR line leaves out the hyperfine field of that order, which would split it.", "The remaining notes are on the crystal's structure and ground state.", "Without a U, r²SCAN can turn an insulating sulfide or selenide with moments into a metal, as r²SCAN did GaV₄S₈ in our tests, though most such metals had no gap in HSE06 either.", "r²SCAN can give a metal moments that are too large, or that the real one lacks, and can choose the wrong order."], "caution": "Some of these results are doubtful; see the notes after them.", "values": {"sites": {"Ge": {"Vzz_1e21_V_per_m2": 0.7, "asymmetry": 0.88, "isotope": "73Ge", "quadrupole_coupling_size_MHz": 3.33, "highest_NQR_line_MHz": 0.518}, "V": {"Vzz_1e21_V_per_m2": 2.49, "asymmetry": 0.36, "Vzz_axis": "towards a neighbouring S", "isotope": "51V", "quadrupole_coupling_size_MHz": 3.13, "highest_NQR_line_MHz": 0.662}, "S1": {"Vzz_1e21_V_per_m2": 4.32, "asymmetry": 0.39, "isotope": "33S", "quadrupole_coupling_size_MHz": 7.25, "highest_NQR_line_MHz": 3.72}, "S2": {"Vzz_1e21_V_per_m2": -4.6, "asymmetry": 0.9, "isotope": "33S", "quadrupole_coupling_size_MHz": 7.72, "highest_NQR_line_MHz": 4.35}}}, "structure": {"cell": {"a": 13.413, "b": 3.454, "c": 5.974, "beta": 112.6}, "sites": [["Ge", "2a", 0, 0, 0], ["V", "4i", 0.263, 0, 0.2967], ["S", "4i", 0.1276, 0, 0.4623], ["S", "4i", 0.3518, 0, 1.0023]], "relaxed_in": "r²SCAN", "starting_structure": "a calculated one from the Alexandria database"}, "ground_state": {"method": "r²SCAN", "program": "dft", "energy_above_hull_meV_per_atom": 92, "magnetic_order": "antiferromagnetic", "kind_of_order_is_decided_in_this_method": false}, "notes_on_the_results": {"notes": ["By Löwdin's projections, V's d orbitals hold 3.73 electrons, and dxy + dx²−y² − (dxz + dyz)/2 − dz² is +0.18, with z along the axis of Vzz. These counts move charge from anions to cations, so they compare only between sites with like neighbours, and to about 0.03 electron. A positive imbalance makes Vzz more positive, but uneven p orbitals, which aren't counted, often outweigh it.", "At Ge, S1 and S2, a coarser mesh of k-points may change the gradient by up to a quarter, or by 0.04 × 10²¹ V/m² where it is small.", "Where the asymmetry is near 1, Vzz's sign and axis say little.", "The remaining notes are on the crystal's structure and ground state.", "The magnetic order is undecided, since the lowest states are too close to rank with confidence.", "A non-collinear magnetic order, of which none was calculated, is likely to be lower.", "In its magnetic order, a distortion strains the crystal by up to 0.9% and shifts atoms by up to 0.05 Å, which is averaged out in the structure that is given."]}, "run_times": {"this_property": ["r²SCAN single point with electric field gradients, 2 runs (14 atoms, spin-polarised): 38 s (392 k-points) and 60 s (810 k-points) on 16 vCPUs (AMD EPYC).", "r²SCAN single point (14 atoms, 392 k-points, spin-polarised): 54 s on 16 vCPUs (AMD EPYC).", "Together these used 41 vCPU-minutes."]}}